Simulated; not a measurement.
{"formula": "Ti2RhIr5", "space_group": "Pbam", "property": "Bader charges", "method": {"name": "r²SCAN, with Bader's analysis of the density", "program": "our DFT code", "known_error": "In our tests on over 100 crystals, our DFT code's and VASP's mean charges of an element differed by 0.01 e in the median, and by about 0.3 e at most, in perchlorates, where our DFT code's match a calculation with all the electrons."}, "notes": ["A Bader charge is not an oxidation state: in a salt it's usually smaller, and in an alloy it also counts how the atoms share the space.", "Our own script averages the atoms' charges, and gives any maximum of the density on a bond between two like atoms of a non-metal or metalloid to those atoms.", "Electrons between the atoms, as in an electride, count as an atom's unless the density has a maximum there.", "The values leave out spin–orbit coupling."], "values": {"mean_charges_e": {"Ti": 1.63, "Rh": -0.33, "Ir": -0.59}, "mean_basin_volumes_Å3": {"Ti": 8.4, "Rh": 14.7, "Ir": 16.5}}, "structure": {"cell": {"a": 5.439, "b": 10.879, "c": 3.846}, "sites": [["Ti", "4g", 0.2497, 0.125, 0], ["Rh", "2b", 0, 0, 0.5], ["Ir", "2d", 0, 0.5, 0.5], ["Ir", "4g", 0.2498, 0.3747, 0], ["Ir", "4h", 0.0017, 0.7493, 0.5]], "relaxed_in": "r²SCAN", "starting_structure": "a calculated one from the Alexandria database"}, "ground_state": {"method": "r²SCAN", "program": "our DFT code", "energy_above_hull_meV_per_atom": 0, "magnetic_order": "none"}, "run_times": {"this_property": ["Our DFT code, r²SCAN single point with Bader charges (16 atoms, 420 k-points): 19 s on 16 vCPUs (AMD EPYC)."]}}